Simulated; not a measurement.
{"formula": "NaCuZr2F11", "space_group": "P-1", "property": "electronic permittivity and Born charges", "method": {"name": "HSE06 perturbation theory, with the ions held, on the structure from r²SCAN, in its magnetic order", "program": "dft", "known_error": "In our tests of HSE06 on 15 magnetic insulators, beside four in which it gave no value or didn't finish, the electronic permittivity was typically 6% from the measured one, and no crystal's mean error was much over 10%, except in two compounds of Eu, whose values were 20 and 51% too high."}, "notes": ["The indices and the reflectance, at normal incidence, hold well below the gap and above the vibrations, and the polarisability is by Clausius and Mossotti's relation. A single permittivity is a mean over directions, and the single index and the reflectance follow from the mean electronic permittivity. The principal indices are listed lowest first, and the birefringence is their spread.", "Tensors have x along a and y in the plane of a and b, and a Born tensor is that of the atom at its site's listed position, with a row for each direction of the field. An element's sites are numbered in the structure's order.", "The structure's stability wasn't tested in HSE06.", "The remaining notes are on the crystal's structure and ground state.", "r²SCAN can choose the wrong magnetic order, or give one to a crystal that really has none."], "caution": "The crystal's structure or ground state is in some doubt; see the notes after the results.", "values": {"electronic_permittivity": 2.17, "refractive_index": 1.47, "principal_refractive_indices": [1.466, 1.474, 1.484], "birefringence": 0.018, "reflectance_below_the_gap": 0.037, "electronic_polarisability_Å3_per_formula_unit": 14.1, "electronic_permittivity_tensor": [[2.19, 0.01, -0.01], [0.01, 2.15, -0.01], [-0.01, -0.01, 2.18]], "born_charges_e": [{"site": "Na", "mean": 1.16, "tensor": [[1.2, -0.03, -0.01], [0.08, 1.22, -0.1], [0.03, -0.08, 1.07]]}, {"site": "Cu", "mean": 2.35, "tensor": [[2.54, -0.08, 0.11], [0.11, 2.34, -0.26], [-0.07, -0.27, 2.19]]}, {"site": "Zr", "mean": 4.65, "tensor": [[4.62, 0.04, -0.15], [-0.14, 4.43, 0.16], [-0.05, 0.15, 4.9]]}, {"site": "F1", "mean": -1.27, "tensor": [[-0.82, 0.18, 0.63], [0.22, -0.82, -0.64], [0.67, -0.61, -2.16]]}, {"site": "F2", "mean": -1.16, "tensor": [[-0.92, -0.5, -0.09], [-0.49, -1.7, -0.34], [-0.06, -0.3, -0.86]]}, {"site": "F3", "mean": -1.21, "tensor": [[-1.58, 0.64, -0.57], [0.63, -1.06, 0.39], [-0.57, 0.4, -0.98]]}, {"site": "F4", "mean": -1.16, "tensor": [[-1.32, -0.59, 0.49], [-0.59, -1.22, 0.39], [0.47, 0.36, -0.96]]}, {"site": "F5", "mean": -1.09, "tensor": [[-1.49, 0.41, -0.42], [0.42, -0.85, 0.22], [-0.44, 0.22, -0.93]]}, {"site": "F6", "mean": -1.16, "tensor": [[-0.77, -0.04, 0.37], [-0.03, -0.97, -0.32], [0.34, -0.35, -1.73]]}]}, "structure": {"cell": {"a": 5.426, "b": 5.776, "c": 7.657, "alpha": 110.5, "beta": 96.31, "gamma": 106.27}, "sites": [["Na", "1a", 0, 0, 0], ["Cu", "1g", 0, 0.5, 0.5], ["Zr", "2i", 0.4853, 0.2679, 0.7636], ["F", "1f", 0.5, 0, 0.5], ["F", "2i", 0.1997, 0.9326, 0.7226], ["F", "2i", 0.2013, 0.3802, 0.6512], ["F", "2i", 0.2542, 0.5098, 0.3481], ["F", "2i", 0.2247, 0.8011, 0.1145], ["F", "2i", 0.3612, 0.3316, 0.0294]], "relaxed_in": "r²SCAN", "starting_structure": "a calculated one from the Materials Project"}, "ground_state": {"method": "r²SCAN", "program": "dft", "energy_above_hull_meV_per_atom": 13, "magnetic_order": "ferromagnetic", "kind_of_order_is_decided_in_this_method": false}, "notes_on_the_results": {"notes": ["The remaining notes are on the crystal's structure and ground state.", "The magnetic order is undecided, since the lowest states are too close to rank with confidence.", "Without a U, the gap in r²SCAN of a compound with moments on an open d shell can be several times too narrow."]}, "run_times": {"this_property": ["HSE06 single point (15 atoms, 24 k-points, spin-polarised): 24 s on 16 vCPUs (AMD EPYC).", "HSE06 DFPT permittivity and Born charges with their ground state (15 atoms, 24 k-points, further k-points of its own for the field's response, spin-polarised): 3.7 min on 32 vCPUs (AMD EPYC).", "Together these used 2.1 vCPU-hours."]}}